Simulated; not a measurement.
{"formula": "Mn5Fe5Ga2", "space_group": "C2/m", "property": "orbital make-up of the electronic states", "method": {"name": "r²SCAN, with Löwdin's projections of the states", "program": "our DFT code", "known_error": "In our tests on 61 crystals, our DFT code and VASP agreed within 0.05 eV on a centre and 1 point on a share nine times in ten, but another choice of orbitals often changes a share by 10 to 60% of itself, and typically moves a centre by 0.1 eV, or by 0.3 for an early metal's d and 0.7 for a metal's p."}, "notes": ["Our DFT code projects the states on free atoms' orbitals, made orthogonal by Löwdin's method, and our own script averages over energy, so counts and shares are approximate.", "A shell's centre is the mean energy of the middle 80% of its filled states, over all its element's atoms, and its marks are the means around their 10% and 90% points. Its count includes its share of the bonds, so a formally empty shell has one too.", "Energies are from the Fermi level, and states are counted down to −12 eV, or −17 for Ga 4s and Ga 4p. A shell may have gaps between its marks, so its centre is a mean and needn't be a level. Weight in a distant band can pull a mark far out, and the centre too.", "Densities of states are of both spins, and are converged to about 5%, except beside narrow peaks and in dips. Those at the Fermi level are averaged over about 0.1 eV, so beside a steep edge they take in its tail.", "The rest of the states lies in shells that aren't named, such as most elements' outer s, or in no orbital, as between the atoms. Most metals' empty p shells aren't projected on, so their neighbours' counts and shares take in part of that weight.", "The remaining notes are on the crystal's structure and ground state.", "r²SCAN puts the magnetic metals Cr, Fe and Co too low in energy beside many of their compounds, so one that has been made can seem unstable, most of all where that element is among its competing phases.", "r²SCAN can give a metal moments that are too large, or that the real one lacks, and can choose the wrong order.", "r²SCAN's large moments on Mn made several metals' volumes over 5% too large in our tests."], "values": {"filled_shells": {"Mn 3d": {"electrons_per_atom": 5.7, "centre_eV": -2.79, "lower_mark_eV": -4.6, "upper_mark_eV": -1.0}, "Fe 3d": {"electrons_per_atom": 6.8, "centre_eV": -2.58, "lower_mark_eV": -4.5, "upper_mark_eV": -0.8}, "Ga 4s": {"electrons_per_atom": 1.3, "centre_eV": -7.36, "lower_mark_eV": -10.1, "upper_mark_eV": -2.7}, "Ga 4p": {"electrons_per_atom": 2.7, "centre_eV": -3.86, "lower_mark_eV": -7.5, "upper_mark_eV": -1.1}}, "states_at_the_fermi_level_per_eV_per_atom": 0.52, "mean_states_per_eV_per_atom_in_ranges_from_the_fermi_level": {"−1.5 to 0 eV": 0.92, "−0.3 to 0 eV": 0.51, "0 to 0.3 eV": 0.75, "0 to 1.5 eV": 0.79}, "shares_at_the_fermi_level_percent": {"Fe 3d": 44, "Mn 3d": 34, "Ga 4p": 8, "Ga 4s": 1, "the rest": 13}, "states_at_the_fermi_level_per_eV_per_atom_of_its_element": {"Mn 3d": 0.43, "Fe 3d": 0.55, "Ga 4s": 0.035, "Ga 4p": 0.24}}, "structure": {"cell": {"a": 11.277, "b": 3.847, "c": 8.133, "beta": 117.47}, "sites": [["Mn", "2a", 0, 0, 0], ["Mn", "4i", 0.081, 0, 0.7492], ["Mn", "4i", 0.2475, 0, 0.2526], ["Fe", "2d", 0, 0.5, 0.5], ["Fe", "4i", 0.3313, 0, 1.0032], ["Fe", "4i", 0.4171, 0, 0.7435], ["Ga", "4i", 0.1603, 0, 0.502]], "relaxed_in": "r²SCAN", "starting_structure": "a calculated one from the Alexandria database"}, "ground_state": {"method": "r²SCAN", "program": "our DFT code", "energy_above_hull_meV_per_atom": 103, "magnetic_order": "ferrimagnetic"}, "notes_on_the_results": {"notes": ["Within 1.5 eV of the Fermi level the density of states, per eV and atom and averaged over about 0.1 eV, is highest (1.45) at −1.30 eV. Within 1.5 eV of the Fermi level it is lowest (0.50) at −0.05 eV."]}, "run_times": {"this_property": ["Our DFT code, r²SCAN single point with density of states (12 atoms, 10×10×10 k-mesh, 19×19×19 k-mesh for the density of states, spin-polarised): 5.1 min on 16 vCPUs (AMD EPYC)."]}}